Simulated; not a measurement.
{"formula": "RhGeO4", "space_group": "I4_1md", "property": "magnetocrystalline anisotropy and orbital moments", "method": {"name": "r²SCAN with spin–orbit coupling, by second variation with a local stand-in for r²SCAN's exchange–correlation kernel in the spins' response", "program": "dft", "known_error": "On 20 ferromagnetic metals in our tests, given their measured structures and orders, it had the measured easy direction for 15 and the anisotropy constant within a factor of two for 10, but another order can reverse its sign."}, "notes": ["These values belong to the calculated collinear order, which may well not be the real one, and another order would have others.", "The finest k-mesh has 2,744 points, with 75 empty bands and a smearing of 0.1 eV.", "An element's sites are numbered as they come in the structure.", "The remaining notes are on the crystal's structure and ground state.", "Without a U, r²SCAN can turn an insulating oxide or halide with moments into a metal.", "r²SCAN can give a metal moments that are too large, or that the real one lacks, and can choose the wrong order."], "caution": "The crystal's structure or ground state is in some doubt; see the notes after the results.", "structure": {"cell": {"a": 6.287, "c": 5.997}, "sites": [["Rh", "4a", 0, 0, 0], ["Ge", "4a", 0, 0, 0.4975], ["O", "8b", 0, 0.3038, 0.513], ["O", "8b", 0, 0.3075, 0.9923]], "relaxed_in": "r²SCAN", "starting_structure": "a calculated one from the Alexandria database"}, "values": {"anisotropy_constant_MJ_per_m3": null}, "ground_state": {"method": "r²SCAN", "program": "dft", "energy_above_hull_meV_per_atom": 23, "magnetic_order": "ferromagnetic"}, "notes_on_the_results": {"notes": ["None of the figures below is given as a value, since it is an oxide or a halide that comes out as a metal, which is often false and then spoils the anisotropy.", "Spin–orbit coupling is added to the collinear state by second variation. In r²SCAN the spin moments within atomic spheres are Rh 0.47, O1 0.05, O2 0.15 μB. The net spin moment gives μ₀M = 0.20 T.", "The easy axis comes out as c. Spins at right angles to it, along a, cost 0.59 meV per magnetic atom more, so K = 1.59 MJ/m³, to within about 0.04 from the k-points and their smearing.", "Orbital moments within atomic spheres, in second variation, with the spins along c and then along a, and positive where parallel to the atom's spin: Rh 0.036 and 0.026; O2 0.008 and 0.003 μB.", "The remaining notes are on the crystal's structure and ground state.", "The ground state leaves out spin–orbit coupling, which is strong on Rh, and can change or remove the moments, and with them the order and any gap."]}, "run_times": {"this_property": ["r²SCAN single point with force-theorem magnetic anisotropy (12 atoms, 7×7×7 k-mesh, spin-polarised): 90 s on 4 vCPUs (AMD EPYC).", "r²SCAN single point with force-theorem magnetic anisotropy (12 atoms, 7×7×7 k-mesh, 14×14×14 k-mesh for the non-self-consistent bands, spin-polarised): 86 s on 16 vCPUs (AMD EPYC).", "pymatgen, Ewald sums of magnetic dipoles: 1 s on 4 vCPUs (AMD EPYC).", "Together these used 29 vCPU-minutes."]}}